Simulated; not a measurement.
{"formula": "Rb2CrCl4F2", "space_group": "Fmmm", "property": "band gap", "method": {"name": "HSE06, without phonons or spin–orbit coupling", "program": "dft", "known_error": "In our tests on 44 magnetic insulators of 3d metals, HSE06 missed the measured gap, mostly an edge of absorption, by 0.7 eV on average, and was usually too wide."}, "notes": ["Whether the gap is direct is judged in the zone of the magnetic cell, which is twice as large as the crystal's primitive cell and folds its bands.", "The remaining notes are on the crystal's structure and ground state.", "r²SCAN+U+rVV10 can choose the wrong magnetic order, or give one to a crystal that really has none.", "With a U, an order of the d orbitals can distort a crystal far more than it really does."], "values": {"band_gap_eV": 1.85, "gap_type": "direct", "least_direct_gap_eV": 1.85, "sizes_of_the_largest_moments_within_atomic_spheres_μB": {"Cr": 1.67}}, "structure": {"cell": {"a": 9.186, "b": 9.557, "c": 9.865}, "sites": [["Rb", "8f", 0.25, 0.25, 0.25], ["Cr", "4a", 0, 0, 0], ["Cl", "8h", 0, 0.2407, 0], ["Cl", "8i", 0, 0, 0.2364], ["F", "8g", 0.1947, 0, 0]], "relaxed_in": "r²SCAN+U+rVV10 (U = 1 eV on Cr)", "starting_structure": "a calculated one, made by putting other elements into a structure from the Materials Project or the Crystallography Open Database and relaxing it with the learned potential PET-OMat"}, "ground_state": {"method": "r²SCAN+U+rVV10", "program": "dft", "energy_above_hull_meV_per_atom": 75, "band_gap_eV": 0.62, "magnetic_order": "antiferromagnetic"}, "notes_on_the_results": {"notes": ["The remaining notes are on the crystal's structure and ground state.", "The crystal's relaxation began in space group I4/mmm with 9 atoms in the primitive cell, and didn't keep that symmetry."]}, "run_times": {"this_property": ["HSE06 single point (18 atoms, 32 k-points, spin-polarised): 54 s on 16 vCPUs (Intel Xeon)."]}}